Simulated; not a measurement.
{"material": "amorphous SiO₂/largely crystalline HfO₂ with an oxide layer of 75% Yb and 25% Be", "family": "dipole layers between amorphous silica and largely crystalline hafnia", "design": {"dopant": "Be", "codopant": "Yb", "share": 75}, "added_cations_1e14_per_cm2": {"Be": 1.81, "Yb": 5.44}, "method": "Learned potentials made this structure. NEP89 quenched the two films, and PET-MAD relaxed them, and then, with every mass set to 25 u, melted the middle of the stack at 5000 K, held it at 3200 K for 4.5 ps, cooled it to 1400 K in 9 ps and then to 100 K, and relaxed it. r²SCAN in VASP at 420 eV (PAW, Γ point, dipole correction) then relaxed it for up to 12 steps, towards 0.12 eV/Å. Atoms tagged 0 stayed where the potentials put them, and those tagged 2 moved as one body. A threshold shift is the vacuum step of a blank, which is the same stack with a layer of HfO₂, less this stack's. The learned potential is poor for open 4f shells, so it melted Lu in place of Yb, and only the DFT relaxation tells the two apart. There Yb is trivalent, with its 4f electrons held in the core, so their levels are left out of the gap. Our DFT code has no PAW file of Eu, Gd or Yb with 4f in the core, so VASP calculated these cells. The undoped ones are our DFT code's.", "check_against_measurements": "This method missed its check: for six elements, differences between mean shifts were 0.32 V off, where 0.25 was allowed and predicting no change gives 0.44. That supports a large change's direction, and not its size. The other quantities are unchecked. No measured shift was compared for Be. No measured shift was compared for Yb.", "limits": "There is no silicon channel, gate metal or fixed charge, and the layer was put at the interface by hand. The potentials have no explicit long-range electrostatics. PET-MAD's energies favour large dipoles more than r²SCAN's do, so it probably exaggerates differences between layers. The slab's free faces can set its gap. The melt's height is fixed by an assumed volume for each oxide, which the added thickness mostly repeats.", "note": "This is one small glass. Its step scatters from glass to glass by 0.6 to 1.2 V, depending on the layer, so only the mean of many is a prediction. A state's shares are of its weight inside VASP's PAW spheres, and another division would give other shares.", "zero_of_the_shifts": "The blank only adds HfO₂ to HfO₂, which should shift nothing, yet its vacuum step lies 0.26 ± 0.05 V from that of the stack with no layer, for an unknown cause. So the zero of these shifts is unsure by about that much, and those from the blank were mostly more negative than the measured ones.", "threshold_shift_of_all_cells_V": {"mean": -0.31, "standard_error": 0.082, "cells": 125, "mean_from_the_stack_with_no_layer": -0.051}, "r2SCAN": {"vacuum_step_hafnia_less_silica_eV": -0.717, "slab_gap_eV": 4.601, "highest_filled_state_shares": {"O": 0.95, "Si": 0.0, "Hf": 0.05, "Yb": 0.0, "Be": 0.0}, "lowest_empty_state_shares": {"O": 0.15, "Si": 0.0, "Hf": 0.84, "Yb": 0.01, "Be": 0.0}, "threshold_shift_V": -0.927, "largest_force_left_eV_per_angstrom": 0.89, "dopants": {"Be": {"effective_coordination_number": 2.9, "oxygen_bond_angstrom": 1.541, "share_of_its_oxygens_on_Si": 0.83, "share_of_its_oxygens_on_Hf": 0.33}, "Yb": {"effective_coordination_number": 5.06, "oxygen_bond_angstrom": 2.194, "share_of_its_oxygens_on_Si": 0.43, "share_of_its_oxygens_on_Hf": 0.61}}, "Si_O_Si_bridges": 41, "oxygens_on_one_Si": 14, "O_O_bonds": 0}, "structure_from_the_learned_potentials": {"cell_angstrom": [10.5, 10.5, 29.0], "elements": "O O O O O O Si Si Si O O O Si O Si Si Si Si O O O O O Si O O O Si O O Si O O O Si O O O Si O O Si O O O O O Si Si O Si O O O O O Si O O Si O Si O Si Si Si O O Si O O O O Hf Hf O Hf Hf O O Hf O O O Hf O O O O O O O Hf O Hf O O O O O Hf Hf O O O Hf Hf Hf O Hf O Hf O O O Hf O Hf O O O O O Hf O O O O O Hf O O Hf O Hf O O O Hf O O Hf Hf O O O Yb O O O O O Yb O Be Yb O O Be Yb Yb Yb O", "tags": "1100110000001101000110000111010110110110110000010000101110000101010101111222211212222121212221212122212221121111211212122121111222121111111122121111111111111111111", "positions_angstrom": [[0.874, 6.004, 11.888], [3.299, 5.737, 11.061], [2.245, 6.961, 6.177], [9.739, 0.756, 5.391], [9.829, 1.43, 9.88], [7.799, 10.154, 9.599], [4.377, 3.445, 6.959], [8.325, 4.834, 6.739], [2.793, 5.748, 7.106], [3.972, 4.904, 6.327], [1.731, 2.239, 9.029], [9.006, 8.667, 5.718], [4.288, 9.372, 11.576], [2.691, 7.431, 13.217], [6.05, 4.673, 8.967], [6.354, 8.534, 13.575], [5.438, 9.182, 6.795], [8.047, 7.608, 6.516], [8.058, 1.578, 7.162], [1.351, 1.685, 11.629], [4.13, 8.103, 10.559], [2.16, 9.079, 7.928], [0.265, 2.458, 6.967], [9.608, 6.411, 8.75], [4.755, 3.789, 8.519], [6.764, 3.949, 10.271], [2.607, 5.498, 16.018], [9.257, 10.458, 10.349], [3.973, 8.956, 6.12], [9.034, 4.797, 12.414], [6.451, 1.424, 7.039], [7.554, 2.537, 12.517], [2.541, 4.711, 13.397], [10.213, 9.863, 7.598], [10.226, 5.07, 11.366], [0.234, 3.786, 10.557], [1.187, 9.284, 5.52], [5.608, 6.106, 9.676], [1.99, 0.602, 12.67], [9.506, 5.06, 7.852], [9.315, 6.031, 10.294], [2.422, 6.105, 12.462], [5.422, 9.258, 8.438], [1.712, 4.614, 7.578], [3.032, 2.526, 6.845], [6.487, 8.022, 6.389], [5.645, 2.652, 6.327], [4.005, 6.636, 9.926], [9.346, 2.083, 6.301], [3.34, 6.514, 8.418], [2.411, 8.58, 6.392], [6.914, 4.845, 7.586], [4.958, 9.153, 13.036], [8.411, 7.38, 8.125], [0.042, 9.443, 9.972], [9.031, 10.438, 11.913], [0.671, 2.241, 10.285], [0.404, 7.352, 8.521], [8.251, 6.157, 5.802], [1.647, 2.975, 7.6], [6.047, 0.08, 6.236], [2.82, 4.311, 14.94], [5.942, 1.275, 8.572], [6.308, 3.416, 11.886], [10.173, 9.781, 5.977], [6.179, 10.369, 9.41], [8.738, 3.546, 5.818], [5.36, 10.347, 10.789], [0.667, 8.96, 8.542], [4.914, 2.675, 12.017], [1.918, 3.06, 15.543], [2.847, 10.069, 11.762], [7.416, 1.381, 17.92], [2.085, 4.487, 22.077], [9.082, 4.481, 22.083], [0.334, 0.345, 21.785], [0.339, 7.07, 23.178], [0.36, 8.023, 19.368], [0.27, 6.572, 17.834], [7.337, 5.596, 21.798], [2.088, 0.234, 18.285], [7.337, 0.347, 21.792], [5.588, 5.927, 23.609], [0.318, 3.067, 21.594], [3.835, 1.817, 23.178], [2.36, 6.974, 19.091], [2.084, 0.677, 23.595], [3.819, 4.377, 18.026], [5.582, 3.115, 23.562], [1.948, 4.258, 19.831], [2.094, 8.37, 23.541], [3.853, 8.319, 21.59], [0.33, 1.819, 23.177], [0.842, 0.039, 13.656], [3.844, 7.072, 23.177], [5.506, 1.746, 19.497], [9.089, 8.368, 23.555], [7.511, 4.114, 17.947], [2.09, 5.93, 23.601], [2.077, 3.117, 23.544], [5.589, 9.732, 22.073], [1.947, 5.341, 17.934], [9.085, 0.672, 23.603], [3.838, 0.347, 21.783], [5.594, 8.369, 23.553], [0.324, 2.812, 19.522], [5.601, 0.324, 18.002], [5.588, 4.481, 22.086], [2.024, 9.413, 19.939], [3.811, 2.942, 19.457], [0.179, 4.02, 17.743], [9.094, 0.246, 18.162], [5.58, 0.672, 23.601], [0.43, 9.355, 17.832], [5.628, 9.526, 19.902], [7.333, 1.818, 23.185], [9.513, 0.381, 15.933], [9.084, 9.731, 22.076], [9.483, 7.98, 15.453], [9.092, 5.925, 23.607], [3.843, 3.068, 21.597], [0.328, 1.429, 17.962], [3.841, 5.594, 21.793], [3.907, 8.256, 19.518], [2.077, 0.268, 16.182], [9.097, 1.666, 19.723], [3.835, 9.565, 18.025], [9.076, 3.115, 23.561], [7.331, 3.065, 21.6], [2.087, 9.736, 22.07], [2.099, 1.702, 19.753], [0.335, 5.593, 21.792], [7.342, 2.782, 19.467], [5.265, 0.617, 16.059], [7.689, 8.206, 15.992], [9.147, 4.21, 19.946], [5.387, 7.002, 19.117], [6.261, 7.464, 14.826], [3.577, 1.502, 15.663], [5.652, 4.224, 19.919], [0.333, 8.318, 21.592], [7.341, 7.072, 23.184], [9.106, 5.468, 18.3], [7.343, 8.316, 21.595], [7.592, 6.685, 17.492], [7.33, 9.41, 17.649], [8.568, 0.75, 13.696], [9.138, 6.881, 19.713], [4.207, 3.377, 14.757], [9.317, 2.763, 14.324], [9.164, 9.458, 19.783], [6.288, 4.834, 12.647], [5.736, 5.297, 18.02], [7.119, 7.9, 12.319], [8.63, 3.49, 13.179], [7.317, 6.105, 11.484], [3.127, 1.421, 13.585], [7.284, 9.658, 14.375], [4.048, 2.689, 13.226], [0.009, 2.386, 15.985], [7.314, 8.078, 19.428], [0.534, 9.385, 15.426], [3.64, 1.672, 17.769]]}, "structure_after_r2SCAN": {"cell_angstrom": [10.5, 10.5, 29.0], "elements": "O O O O O O Si Si Si O O O Si O Si Si Si Si O O O O O Si O O O Si O O Si O O O Si O O O Si O O Si O O O O O Si Si O Si O O O O O Si O O Si O Si O Si Si Si O O Si O O O O Hf Hf O Hf Hf O O Hf O O O Hf O O O O O O O Hf O Hf O O O O O Hf Hf O O O Hf Hf Hf O Hf O Hf O O O Hf O Hf O O O O O Hf O O O O O Hf O O Hf O Hf O O O Hf O O Hf Hf O O O Yb O O O O O Yb O Be Yb O O Be Yb Yb Yb O", "tags": "1100110000001101000110000111010110110110110000010000101110000101010101111222211212222121212221212122212221121111211212122121111222121111111122121111111111111111111", "positions_angstrom": [[0.808, 5.975, 11.886], [3.24, 5.952, 11.128], [2.245, 6.961, 6.177], [9.739, 0.756, 5.391], [9.813, 1.416, 9.885], [7.807, 10.149, 9.586], [4.377, 3.445, 6.959], [8.325, 4.834, 6.739], [2.793, 5.748, 7.106], [3.972, 4.904, 6.327], [1.731, 2.239, 9.029], [9.006, 8.667, 5.718], [4.309, 9.358, 11.441], [2.268, 7.394, 13.439], [6.05, 4.673, 8.967], [6.332, 8.335, 13.254], [5.438, 9.182, 6.795], [8.047, 7.608, 6.516], [8.058, 1.578, 7.162], [1.432, 1.738, 11.534], [4.16, 8.15, 10.398], [2.16, 9.079, 7.928], [0.265, 2.458, 6.967], [9.608, 6.411, 8.75], [4.755, 3.789, 8.519], [6.927, 3.98, 10.17], [3.221, 5.338, 15.651], [9.243, 10.444, 10.374], [3.973, 8.956, 6.12], [9.004, 4.72, 12.374], [6.451, 1.424, 7.039], [7.525, 2.512, 12.479], [2.594, 4.674, 13.243], [10.213, 9.863, 7.598], [10.181, 5.036, 11.331], [0.204, 3.786, 10.5], [1.187, 9.284, 5.52], [5.567, 6.058, 9.705], [2.108, 0.589, 12.428], [9.506, 5.06, 7.852], [9.307, 6.031, 10.286], [2.303, 6.104, 12.502], [5.422, 9.258, 8.438], [1.712, 4.614, 7.578], [3.032, 2.526, 6.845], [6.487, 8.022, 6.389], [5.645, 2.652, 6.327], [4.005, 6.66, 9.903], [9.346, 2.083, 6.301], [3.34, 6.514, 8.418], [2.411, 8.58, 6.392], [6.914, 4.845, 7.586], [4.843, 8.952, 12.932], [8.411, 7.38, 8.125], [0.038, 9.44, 9.978], [9.009, 10.439, 11.937], [0.646, 2.248, 10.238], [0.404, 7.352, 8.521], [8.251, 6.157, 5.802], [1.647, 2.975, 7.6], [6.047, 0.08, 6.236], [3.25, 4.132, 14.615], [5.942, 1.275, 8.572], [6.371, 3.389, 11.714], [10.173, 9.781, 5.977], [6.195, 10.37, 9.399], [8.738, 3.546, 5.818], [5.373, 10.39, 10.783], [0.667, 8.96, 8.542], [4.991, 2.64, 11.504], [2.435, 2.865, 15.281], [2.8, 9.935, 11.534], [7.834, 1.001, 17.331], [2.56, 4.133, 21.4], [9.557, 4.127, 21.407], [0.808, -0.008, 21.109], [0.813, 6.717, 22.502], [0.814, 7.662, 18.691], [0.737, 6.204, 17.187], [7.811, 5.242, 21.122], [2.535, -0.162, 17.624], [7.811, -0.007, 21.116], [6.062, 5.573, 22.933], [0.792, 2.714, 20.918], [4.309, 1.464, 22.502], [2.797, 6.603, 18.534], [2.558, 0.324, 22.919], [4.273, 3.899, 17.387], [6.057, 2.761, 22.886], [2.46, 3.877, 19.234], [2.568, 8.017, 22.865], [4.327, 7.966, 20.913], [0.804, 1.465, 22.501], [1.022, 0.122, 13.503], [4.318, 6.719, 22.501], [5.982, 1.373, 18.91], [9.564, 8.014, 22.879], [7.945, 3.757, 17.303], [2.564, 5.577, 22.925], [2.552, 2.764, 22.868], [6.063, 9.379, 21.397], [2.387, 4.963, 17.421], [9.56, 0.319, 22.926], [4.312, -0.007, 21.107], [6.068, 8.015, 22.876], [0.772, 2.422, 18.856], [6.041, -0.012, 17.41], [6.063, 4.128, 21.409], [2.504, 9.055, 19.267], [4.27, 2.538, 18.847], [0.648, 3.684, 17.223], [9.525, -0.11, 17.488], [6.054, 0.318, 22.924], [0.953, 8.935, 17.11], [6.07, 9.166, 19.241], [7.807, 1.465, 22.509], [9.672, 0.014, 15.436], [9.559, 9.378, 21.4], [9.811, 7.673, 14.705], [9.566, 5.571, 22.93], [4.317, 2.714, 20.92], [0.787, 1.033, 17.281], [4.315, 5.241, 21.117], [4.371, 7.881, 18.846], [2.595, -0.013, 15.551], [9.561, 1.317, 19.041], [4.314, 9.153, 17.318], [9.55, 2.762, 22.884], [7.805, 2.712, 20.924], [2.561, 9.383, 21.393], [2.533, 1.328, 19.073], [0.809, 5.24, 21.116], [7.805, 2.436, 18.822], [5.849, 0.585, 15.442], [8.061, 7.812, 15.386], [9.577, 3.842, 19.302], [5.848, 6.626, 18.475], [6.52, 7.056, 14.278], [4.059, 1.305, 15.196], [6.116, 3.862, 19.264], [0.807, 7.964, 20.916], [7.815, 6.719, 22.508], [9.571, 5.069, 17.652], [7.817, 7.963, 20.918], [8.055, 6.308, 16.816], [7.74, 9.018, 17.017], [8.331, 0.679, 13.73], [9.596, 6.506, 19.035], [4.582, 3.227, 14.207], [9.572, 2.589, 14.064], [9.654, 9.076, 19.092], [6.184, 4.782, 12.487], [6.148, 4.922, 17.359], [6.924, 7.984, 11.809], [8.73, 3.34, 13.065], [7.329, 6.057, 11.458], [3.393, 1.308, 13.178], [7.315, 9.331, 14.078], [4.256, 2.54, 12.777], [0.66, 1.612, 15.154], [7.775, 7.692, 18.77], [1.078, 8.783, 14.733], [4.165, 1.202, 17.231]]}, "run_times": ["melt and quench of 2 cells with the learned potential PET-MAD, 64 runs (163 atoms): 3,358 to 9,322 s each on 4 vCPUs (AMD EPYC).", "r²SCAN relaxation in VASP, 128 runs (163 atoms): 1,114 to 22,033 s each on 16 vCPUs (AMD EPYC, Intel Xeon).", "HSE06 single point in VASP, 4 runs (163 atoms): 1,211 to 2,397 s each on 16 vCPUs (AMD EPYC, Intel Xeon)."]}